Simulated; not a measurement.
{"material": "amorphous In₁₂Se₈₈", "family": "selector and phase-change alloys", "design": {"base": "Se", "second": "In", "second_percent": 12, "third": null, "third_percent": 0, "fourth": null, "fourth_percent": 0}, "nominal_atomic_percent": {"In": 12.0, "Se": 88.0}, "method": "One cell of this glass. A learned potential (a NEP) made a melt of about 100 atoms at 1400 K. The DFT code then cooled it on r²SCAN+rVV10's own forces, from 1200 to 300 K at 14 K/ps under 0.3 GPa, at Γ, with large-core PAW datasets, a cutoff of 300 eV, a smearing of 0.15 eV, steps of 10 fs and a loose convergence of the electrons. It then relaxed the atoms and the volume at 0 K, with its usual datasets. One cell's values scatter about the glass's. The load was chosen to bring six trial glasses near their measured densities when a learned potential cooled them. So fast a quench leaves more disorder than a real glass has, and the composition may really crystallise or unmix. The DFT code calculated the cells in r²SCAN+rVV10 at Γ, without spin. A cell counts as relaxed if no force is over 0.15 eV/Å. A learned potential proposes how the ions follow a strain or a field, and directions in which it slides are pinned. That can leave one cell's modulus a fifth too high. The moduli are Voigt's averages, an upper bound. Neighbours are counted within 0.4 Å of the sum of their covalent radii but not across four-membered rings, and their means are over the atoms. The mean bond length averages each kind of bond's median. The formation energy is from the elements' crystals, in the same build and at the same cutoff but on their own k-meshes, with no correction. The electrons' responses are plain r²SCAN's. ε∞ and the Born charges are by perturbation theory, on a shifted 2×2×2 mesh. The spectrum is the DFT code's, of independent electrons on a 2×2×2 mesh, with the empty bands raised by HSE06's shift. Tauc's line is fitted where α is 100,000 to 400,000 per cm. The index is at 1550 nm, from that spectrum alone. The index leaves out the defects' absorption, below the Tauc gap or under 0.25 eV in r²SCAN. From that cut up to the foot of the range of Tauc's fit, or to 0.2 eV above the cut if that is higher, ε₂ is capped by a curve of Tauc's form, (1 − cut/E)², which is scaled to meet the spectrum there, so that ε₂ falls to zero with no step. That shape is a choice. The cut, and the share of ε₂ that the cap keeps, are the whole glass's. A nearly gapless cell's index can be a fifth from the others'. The gap between a cell's HSE06 levels is left out where its gap at Γ in r²SCAN+rVV10 is under 0.25 eV, as such a cell may have a lower state with spin.", "check_against_measurements": "None of these values has been checked against measurements.", "atoms_in_the_cell": {"In": 12, "Se": 88}, "density_g_per_cm3": 4.612, "youngs_modulus_gpa": null, "mean_coordination": 2.38, "mean_bond_length_angstrom": 2.474, "formation_energy_ev_per_atom": -0.087, "refractive_index": 2.713, "tauc_gap_ev": 1.488, "bulk_modulus_gpa": null, "shear_modulus_gpa": null, "hse06_gap_between_levels_at_gamma_ev": null, "failures": ["It gave no response to a field. Its gap in r²SCAN is under 0.25 eV, at Γ or on a 2×2×2 mesh, which is too narrow for a response to a field."], "structure_relaxed_by_dft": {"cubic_cell_side_angstrom": 14.419, "positions_angstrom": {"In": [[8.047, 10.621, 1.905], [1.939, 13.733, 2.511], [12.655, 5.716, 11.802], [4.279, 10.678, 1.737], [5.814, 4.146, 2.293], [9.376, 3.899, 14.066], [2.889, 9.718, 11.702], [7.684, 13.658, 7.007], [11.644, 2.224, 11.119], [8.77, 6.808, 2.891], [8.95, 3.313, 4.438], [13.614, 9.283, 12.863]], "Se": [[12.313, 8.28, 7.954], [4.404, 11.555, 10.772], [7.12, 5.334, 4.285], [6.505, 3.226, 9.729], [1.027, 13.131, 6.095], [5.297, 3.22, 13.093], [6.862, 7.107, 8.338], [10.7, 14.328, 5.375], [2.833, 1.259, 7.762], [13.562, 2.361, 9.325], [7.495, 1.108, 10.071], [2.576, 1.547, 4.073], [0.253, 10.792, 0.665], [14.158, 9.147, 2.338], [0.428, 0.934, 12.652], [7.16, 9.32, 7.73], [11.275, 7.791, 10.916], [10.649, 2.307, 2.683], [9.16, 1.423, 6.461], [2.441, 9.38, 7.078], [13.752, 4.369, 2.836], [6.703, 4.808, 14.348], [6.414, 8.448, 11.497], [2.944, 11.695, 3.654], [12.078, 3.602, 13.29], [3.562, 13.541, 13.245], [10.822, 4.747, 5.732], [3.021, 12.254, 9.004], [7.131, 8.172, 1.282], [10.381, 5.379, 1.522], [9.705, 6.675, 6.288], [4.869, 4.063, 6.452], [3.276, 0.59, 0.699], [0.556, 9.517, 10.729], [7.112, 3.844, 7.579], [2.985, 6.135, 0.735], [12.734, 0.965, 7.625], [4.008, 0.755, 11.672], [14.206, 11.355, 4.869], [12.532, 7.761, 1.422], [3.335, 3.702, 8.029], [12.222, 11.365, 6.031], [10.368, 4.354, 10.004], [3.649, 7.405, 6.853], [3.276, 4.547, 2.437], [4.588, 7.0, 8.993], [14.2, 13.502, 7.978], [6.615, 12.759, 4.811], [3.921, 4.634, 11.843], [13.743, 13.83, 2.598], [0.263, 4.091, 5.052], [6.048, 14.072, 8.956], [6.766, 0.018, 2.004], [10.131, 0.089, 3.106], [11.267, 10.337, 13.139], [9.099, 1.323, 13.819], [13.945, 5.169, 8.25], [6.272, 9.094, 5.442], [1.826, 1.433, 10.846], [10.879, 14.23, 11.686], [0.497, 1.802, 5.218], [2.108, 4.922, 13.331], [12.655, 13.066, 10.715], [13.903, 6.93, 14.044], [14.383, 13.072, 12.342], [3.957, 11.204, 7.152], [0.44, 5.37, 10.439], [6.665, 1.945, 3.458], [6.262, 11.876, 0.59], [11.479, 11.875, 0.458], [8.014, 11.942, 11.595], [9.778, 12.506, 8.091], [4.046, 0.715, 5.973], [10.567, 10.8, 2.368], [0.494, 2.862, 1.517], [13.363, 1.112, 1.035], [14.266, 7.211, 7.135], [5.165, 8.331, 2.589], [12.964, 10.495, 8.126], [4.587, 8.158, 12.945], [2.411, 9.918, 14.4], [8.12, 9.738, 12.448], [7.836, 10.709, 4.687], [9.072, 10.971, 9.669], [9.979, 7.015, 12.743], [6.852, 0.878, 14.214], [10.193, 8.211, 4.528], [8.832, 5.15, 11.584]]}}, "notes_on_the_results": {"why_null": "Values of hse06_gap_between_levels_at_gamma_ev that aren't known to be sound are left out. Values of youngs_modulus_gpa, bulk_modulus_gpa and shear_modulus_gpa that aren't known to be sound are left out."}, "run_times": ["melt and quench on a learned NEP in LAMMPS, and an anneal on PET-MAD-S 1.6, of which only 4 hot melts are used here, 6 runs (100 atoms): 1,015 to 1,211 s each on 4 vCPUs (AMD EPYC).", "r²SCAN+rVV10 dynamics in the DFT code, for one of a quench's four stages, 16 runs (100 atoms): 167 to 252 s each on one H100.", "r²SCAN+rVV10 relaxation, 4 runs (100 atoms): 157 to 282 s each on 8 vCPUs (AMD EPYC, Intel Xeon).", "r²SCAN optical spectrum and HSE06 levels in the DFT code, 4 runs (100 atoms): 115 to 415 s each on 16 vCPUs (AMD EPYC, Intel Xeon).", "r²SCAN+rVV10 elastic constants in the DFT code, with the ions' moves proposed by the learned potential PET-MAD-S 1.6, 4 runs (100 atoms): 204 to 325 s each on 16 vCPUs (AMD EPYC, Intel Xeon).", "r²SCAN response to a field in the DFT code, 3 runs (100 atoms): 20 to 25 s each on one H100.", "r²SCAN+rVV10 force constants in the DFT code, along moves proposed by the learned potential PET-MAD-S 1.6, 3 runs (100 atoms): 130 to 229 s each on 16 vCPUs (AMD EPYC, Intel Xeon)."]}